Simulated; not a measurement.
{"property": "core-level binding energies and their shifts (XPS)", "surface": "α-cristobalite SiO₂(101) with 4.9 single silanols per nm²", "species": "Sr(C5Me5)2 (bis(pentamethylcyclopentadienyl)strontium), adsorbed whole. Its Sr is bonded to 2 O of the surface.", "structure_from": "r²SCAN+rVV10 in our DFT code relaxed it, after a search with a learned potential. It's the lowest structure found in which the adsorbate stays whole, but the search also met a lower product of a reaction. In that functional it lies at -1.40 eV from the clean slab and the free adsorbate.", "series": ["Core levels after adsorption of Sr(C5Me5)2 on the metals, nitrides and oxides that meet in selective deposition, changing the surface"], "slab": "The slab was cut from the bulk crystal, with two sheets of tetrahedra. Its lowest layers are held at the bulk's places, and their cut bonds are capped with H. Its top was annealed with the learned potential PET-MAD-S 1.6, and r²SCAN+rVV10 then chose among several forms. Here its cell has 64 O, 32 Si, 46 H, Sr and 20 C in all, on 1.63 nm², which makes 0.61 of the added species per nm².", "definition": "A binding energy is the energy that takes one electron out of that atom's core shell, with the other electrons relaxed and the nuclei held, as in the main line of an X-ray photoelectron spectrum (XPS). It counts from the clean face's vacuum level, with the substrate's own lines held where they are on the clean face, as spectra are aligned in practice. A measured spectrum counts from the sample's Fermi level, and so lies several eV lower, so it's the distances between the lines here, the substrate's included, that compare with one. A shift is this line less the other, so that a positive one is a higher binding energy. Its initial-state part is the change in the depth of the shell's Kohn–Sham level without a hole, and its final-state part is the rest, which is negative where the hole is better screened. Satellites, multiplets and vibrations are left out.", "method": "Plane-wave PAW DFT in VASP 6.6.1, in r²SCAN, HSE06 and PBEsol, all on that one structure, with a cutoff of 450 eV, real-space projectors, Gaussian smearing of 0.05 eV, the Γ point, and the Coulomb kernel cut off across the vacuum. The PAW files are O, Si_GW, H, Sr_sv and C. Each energy is the difference of two self-consistent total energies, with and without the hole (ΔSCF). The hole is spherical and has no spin, and the rest of the core is frozen. The runs have no spin. The electron leaves the slab. Our own classical correction turns the thin slab, with a hole in every cell, into a thick solid with one hole. It treats the hole as a charge in a layered dielectric (after Komsa and Pasquarello, Phys. Rev. Lett. 110, 095505, 2013), whose permittivity is the slab's own answer to a field in r²SCAN. With a hole the bands' fillings are held, with few or no empty bands, so VASP's warnings of too few bands and of their order are expected. The energy is minimised until a step gains under 3 meV, or for at most 16 steps (twice, if those still gain over 30), in PBEsol from the ground state's orbitals, and then in each other functional from the last one's. That aims at the state which grows out of the ground state, though where the hole pulls an empty level down, electrons can drift into it. Charges are Bader's, from critic2, and count the hole's own. They're only a rough guide to a shift, since a hole makes its atom's basin swell, and the border between two atoms of one element moves easily. So a species' gain of Bader electrons overstates what the hole draws from the slab, most of all where its atom is bonded to the surface. A bond here is a distance within about 0.4 Å of the sum of two covalent radii.", "scale": "The calculation gives only differences, so each functional is made to match one measured line of each element, which no shift depends on: Sr 3d5/2 at 134.2 eV from the Fermi level in strontium (as given by the X-Ray Data Booklet), with HSE06 made to match r²SCAN on SrCp2 gas instead; C 1s at 290.84 eV in CH4 gas (as given by Wang and Chong, 2025); O 1s at 539.9 eV in H2O gas (as given by Ozaki et al., 2016); Si 2p3/2 at 107.1 eV in SiH4 gas (our estimate from the 107.3 eV that Ozaki et al., 2016 give for Si 2p, which we take for the doublet's centre). ", "known_errors": "Our lab check was on OH, water and small molecules on oxides, half of them on TiO₂. r²SCAN missed 14 measured shifts between two lines of one element in one sample by 0.30 eV on average, or 11% of their mean size (HSE06 by 0.31 eV and PBEsol by 0.29 eV), and by 1.1 at most, and had the right sign in 14 of the 14 of 0.2 eV or more. It missed 4 distances between lines of unlike elements by 0.34 eV on average, or 0.16% (HSE06 by 0.26 eV and PBEsol by 0.53 eV), and by 0.5 at most. That met our own marks. It had no case like this one, with such a species on this sort of substrate, so these values' errors may be larger. The scale of Sr is set in a metallic crystal, and carries over to other materials less well. On such scales r²SCAN's binding energies of gases were off from measurements by -0.1 to +0.1 eV for Sn, -1.2 to -0.3 eV for Ti, -1.1 to -0.3 eV for Cr, +0.3 to +0.4 eV for Fe and +0.2 to +0.9 eV for Co (at most 0.3%), and no other element was tested. A distance between such a line and another element's has that error too, and shifts between like compounds should be surer. On the molecules by which we chose the PAW files, r²SCAN's shifts differed on average from those of all-electron PySCF, whose whole core relaxes, by 0.07 eV for Sr (7%; 3 molecules; 0.01 eV in the final-state part alone), 0.05 eV for C (1%; 10 molecules; 0.03 eV in the final-state part alone), 0.03 eV for O (2%; 8 molecules; 0.05 eV in the final-state part alone) and 0.18 eV for Si (7%; 6 molecules; 0.11 eV in the final-state part alone). In tests on a few insulators and semiconductors, a line moved by 0.03 eV on average and 0.16 at most with the holes twice as far apart, at the same coverage (21 holes, in PBEsol); by 0.03 eV on average and 0.10 at most with a thicker slab (9 holes, in PBEsol); by 0.01 eV on average and 0.08 at most with a finer k-mesh (15 holes, in PBEsol); by 0.03 eV on average and 0.13 at most with a cutoff of 600 eV and exact projectors (9 holes, in r²SCAN). Between our thin slabs of one compound, the distance of the substrate's own lines from each other varies by up to about 0.4 eV (0.7 in SrTiO₃). No shift of a surface species from a free molecule was checked against measurements, and such a one also has the error of the face's vacuum level. The lines are for this coverage, and include the field of the species in the other cells. In three PBEsol tests outside metals, a quarter of the coverage moved a line by 0.14 to 0.37 eV, or 14 to 27% of the species' change to the vacuum level. A line also depends on its structure: bonds 0.02 Å shorter moved one molecule's Hf 4f by 0.22 eV.", "substrate": {"about": "Its own lines are of a hole on one atom near the clean slab's middle, which is only 4 Å under its outermost atoms, moved by their initial-state shifts to the mean of that element's atoms there.", "binding_energy_eV": {"Si 2p3/2": {"r²SCAN": 108.64, "HSE06": 108.69, "PBEsol": 108.4}, "O 1s": {"r²SCAN": 537.97, "HSE06": 537.95, "PBEsol": 537.94}}, "electronic_permittivity_in_the_slab's_middle_in_r²SCAN": 2.2, "change_of_the_vacuum_level_from_the_clean_face's_in_r²SCAN_eV": 0.22}, "lines": [{"line": "Sr 3d5/2", "atom": "Sr1", "which_is": "Sr in Sr(C5Me5)2, bonded to 10 C, and to 2 O of the surface", "atoms_like_it_with_itself": 1, "bond_lengths_ang": {"C": "2.82 to 3.07", "surface O": [2.79, 2.97]}, "height_over_the_clean_face's_outermost_heavy_atom_ang": 1.9, "binding_energy_eV": {"r²SCAN": 138.42, "HSE06": 138.49, "PBEsol": 138.38}, "shifts": [{"from": "free Sr(C5Me5)2's Sr bonded to 10 C", "eV": {"r²SCAN": -0.33, "HSE06": -0.3, "PBEsol": -0.38}, "initial-state_part_in_r²SCAN_eV": 0.16, "final-state_part_in_r²SCAN_eV": -0.49}], "in_r²SCAN": {"bader_charge_without_and_with_the_hole_e": [1.56, 1.98], "species'_gain_of_bader_electrons_with_the_hole": 0.07, "correction_for_the_hole's_images_already_included_eV": 2.3}}, {"line": "C 1s", "atom": "C2", "which_is": "C in Sr(C5Me5)2, bonded to 3 C and Sr", "atoms_like_it_with_itself": 10, "bond_lengths_ang": {"C": [1.42, 1.42, 1.5], "Sr": [2.85]}, "height_over_the_clean_face's_outermost_heavy_atom_ang": 2.8, "binding_energy_eV": {"r²SCAN": 288.11, "HSE06": 288.16, "PBEsol": 288.26}, "shifts": [{"from": "free Sr(C5Me5)2's C bonded to 3 C and Sr", "eV": {"r²SCAN": -0.68, "HSE06": -0.7, "PBEsol": -0.69}, "initial-state_part_in_r²SCAN_eV": -0.11, "final-state_part_in_r²SCAN_eV": -0.57}], "in_r²SCAN": {"bader_charge_without_and_with_the_hole_e": [-0.17, -1.27], "species'_gain_of_bader_electrons_with_the_hole": 0.06, "range_of_the_like_atoms'_initial-state_shifts_from_this_one_eV": [-0.13, 0.28], "correction_for_the_hole's_images_already_included_eV": 2.32}}, {"line": "C 1s", "atom": "C3", "which_is": "C in Sr(C5Me5)2, bonded to 3 H and C", "atoms_like_it_with_itself": 10, "bond_lengths_ang": {"H": [1.09, 1.09, 1.09], "C": [1.49]}, "height_over_the_clean_face's_outermost_heavy_atom_ang": 0.7, "binding_energy_eV": {"r²SCAN": 289.12, "HSE06": 289.13, "PBEsol": 289.09}, "shifts": [{"from": "free Sr(C5Me5)2's C bonded to 3 H and C", "eV": {"r²SCAN": -1.02, "HSE06": -1.03, "PBEsol": -1.06}, "initial-state_part_in_r²SCAN_eV": -0.2, "final-state_part_in_r²SCAN_eV": -0.82}], "in_r²SCAN": {"bader_charge_without_and_with_the_hole_e": [0.01, -1.14], "species'_gain_of_bader_electrons_with_the_hole": 0.05, "range_of_the_like_atoms'_initial-state_shifts_from_this_one_eV": [-0.12, 0.48], "correction_for_the_hole's_images_already_included_eV": 2.23}}, {"line": "O 1s", "atom": "O4", "which_is": "surface O bonded to H and Si, and to Sr of the species", "atoms_like_it_with_itself": 1, "bond_lengths_ang": {"H": [1.01], "Si": [1.62], "species Sr": [2.79]}, "height_over_the_clean_face's_outermost_heavy_atom_ang": -0.4, "binding_energy_eV": {"r²SCAN": 537.26, "HSE06": 537.22, "PBEsol": 537.2}, "shifts": [{"from": "the substrate's own line", "eV": {"r²SCAN": -0.71, "HSE06": -0.73, "PBEsol": -0.74}, "initial-state_part_in_r²SCAN_eV": -0.27, "final-state_part_in_r²SCAN_eV": -0.44}], "in_r²SCAN": {"bader_charge_without_and_with_the_hole_e": [-1.5, -0.88], "correction_for_the_hole's_images_already_included_eV": 2.19}}, {"line": "O 1s", "atom": "O5", "which_is": "surface O bonded to H and Si, and to Sr of the species", "atoms_like_it_with_itself": 1, "bond_lengths_ang": {"H": [0.97], "Si": [1.64], "species Sr": [2.97]}, "height_over_the_clean_face's_outermost_heavy_atom_ang": 0.1, "binding_energy_eV": {"r²SCAN": 538.59, "HSE06": 538.57, "PBEsol": 538.5}, "shifts": [{"from": "the substrate's own line", "eV": {"r²SCAN": 0.62, "HSE06": 0.62, "PBEsol": 0.56}, "initial-state_part_in_r²SCAN_eV": 0.32, "final-state_part_in_r²SCAN_eV": 0.3}], "in_r²SCAN": {"bader_charge_without_and_with_the_hole_e": [-1.48, -0.89], "correction_for_the_hole's_images_already_included_eV": 2.17}}], "agreement_of_the_functionals": {"shifts_whose_sign_they_agree_on": 5, "shifts_whose_sign_they_disagree_on": 0, "their_mean_span": "0.05 eV, or 7% of the shifts' mean size"}, "clean_face's_top_atoms'_binding_energies_in_r²SCAN_eV": ["O bonded to H and Si, 0.3 Å deep: 538.52", "O bonded to 2 Si, 1.3 Å deep: 538.13", "O bonded to 2 Si, 1.9 Å deep: 538.04", "O bonded to 2 Si, 2.9 Å deep: 537.98"], "structure": {"about": "In Å, with z along the outward normal. The atoms with lines are numbered, and the rest of the species and the slab's nearest atoms follow.", "cell_ang": [[12.857, 0.0, 0.0], [-2.052, 12.692, 0.0], [0.0, 0.0, 25.0]], "atoms": ["Sr1 0.00 0.00 0.00", "C2 0.73 2.61 0.89", "C3 2.31 2.75 -1.17", "O4 -1.12 -1.18 -2.26", "O5 2.14 -1.02 -1.80", "C -0.02 -3.70 1.29", "C -0.95 -2.54 1.16", "C -1.16 -1.52 2.11", "C -0.56 -1.49 3.48", "C -2.24 -0.70 1.65", "C -2.86 0.45 2.38", "C -2.71 -1.25 0.44", "C -3.89 -0.76 -0.34", "C -1.92 -2.39 0.12", "C -2.34 -3.54 -0.76", "H -0.53 -4.58 1.73", "H 0.38 -4.03 0.33", "H 0.83 -3.48 1.94", "H -0.49 -0.47 3.88", "H -1.18 -2.06 4.18", "H 0.43 -1.92 3.51", "H -3.92 0.27 2.58", "H -2.80 1.40 1.83", "H -2.38 0.61 3.35", "H -4.42 0.02 0.22", "H -3.60 -0.35 -1.31", "H -4.61 -1.56 -0.54", "H -1.49 -4.05 -1.21", "H -3.02 -3.23 -1.56", "H -2.88 -4.30 -0.17", "C 2.34 0.15 3.20", "C 1.79 0.96 2.07", "C 0.72 1.89 2.11", "C -0.06 2.31 3.31", "C -0.07 3.86 0.64", "C 1.82 2.15 0.11", "C 2.47 1.12 0.83", "C 3.75 0.43 0.49", "H 1.69 0.18 4.08", "H 3.32 0.54 3.51", "H 2.50 -0.90 2.94", "H 0.42 3.17 3.80", "H -0.14 1.53 4.07", "H -1.08 2.63 3.06", "H -1.16 3.72 0.76", "H 0.11 4.28 -0.35", "H 0.20 4.65 1.35", "H 3.38 2.58 -1.29", "H 1.82 2.36 -2.07", "H 2.15 3.83 -1.18", "H 4.56 0.77 1.16", "H 3.70 -0.66 0.60", "H 4.07 0.63 -0.53", "H 2.29 -1.97 -1.74", "H -1.44 -1.65 -1.42", "Si -1.32 -1.93 -3.68", "Si 2.49 -0.35 -3.25", "H -0.85 2.73 -1.03", "H -4.77 1.33 -1.47", "O 1.21 0.55 -3.66", "O -4.24 -0.19 -3.73", "O -0.74 -0.91 -4.80", "O -1.60 -5.70 -3.20", "O 0.06 3.91 -3.23", "O -2.85 -2.34 -4.03", "O 2.69 -1.51 -4.36", "O -0.49 -3.32 -3.73", "O 3.79 0.60 -3.20", "O 2.59 4.08 -4.00", "O 4.35 5.15 -2.26", "O -4.95 1.90 -2.22", "O -1.20 2.16 -1.74", "O 4.92 2.98 -3.72", "O -5.34 -2.57 -3.21", "Si 4.14 4.40 -3.69", "H 5.22 5.06 -1.86", "Si -0.59 -4.87 -4.16"]}, "run_times": ["the ground state of a slab in VASP, in PBEsol and then r²SCAN and then HSE06, with its answer to a field (163 atoms): 2,363 s on 16 vCPUs (AMD EPYC).", "a core hole of a slab in VASP, in PBEsol and then r²SCAN and then HSE06, 5 runs (163 atoms): 995 to 1,258 s each on 16 vCPUs (AMD EPYC, Intel Xeon)."]}